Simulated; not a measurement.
{"formula": "CdSe", "space_group": "P6_3mc", "property": "a dopant's or impurity's charge states, levels and formation energy", "of": {"defect": "V on Cd's site"}, "series": ["Guests on Cd's site in CdSe (P6_3mc)", "V on Cd's site in different crystals"], "results": {"r²SCAN+rVV10": {"method": {"name": "r²SCAN+rVV10 supercell at one k-point, searched from several starting structures in PBEsol, corrected for its size, and set against HSE06's band edges, with the energies of the states that are stable or nearly so from a larger supercell of 96 atoms at four k-points", "program": "VASP 6.6.1 for the supercells and the alignment of the band edges, and our DFT code for the host's permittivities, gap in HSE06 and competing phases, with our own scripts for the search, the relaxations and the size correction", "known_error": "As it's run here, against 45 measured levels of 3d metals on a site (19 in Si or Ge), this method was 0.21 eV off on average, or 17% of the gap (101% at worst), and mostly too high, where guessing mid-gap is 24% off. Any that it didn't find in the gap (8) count as at its edge. That missed our pass mark, since it often mistook the change from one guest to another. As it's run here, 30 levels of 3d metals were 0.19 eV from measured ones on average, or 22% of their mean depth, and mostly too high. Any that it didn't find in the gap (1) count as at its edge. The tests of the method as it's run here weren't blind: the calculation, and our rules for which values count, were refined after results on those cases had been seen, though nothing was fitted to them. With earlier builds and no larger supercell, a blind test passed our mark on 28 levels of Ti to Cu, nearly all in tetrahedral semiconductors, whose depths were 0.18 eV from measured ones on average (21% of the mean depth), though both in gaps of over 3.5 eV were 0.8 eV too high. Formation energies were checked only for 8 interstitial 3d metals in Si, and were 0.43 eV (16%) from measured ones on average, and mostly too low.", "formation_energies": "They are VASP's, all lowered by 0.01 eV, which is our DFT code's difference from it on single points at a charge of +1, each with its own elements. That is because VASP's PAW files here are lighter."}, "values": {"host_band_gap_in_HSE06_eV": 1.58, "stable_charges": [1, 0], "transition_levels": [{"charges": "+1/0", "above_valence_band_eV": 1.43, "below_conduction_band_eV": 0.16}], "formation_energy_with_fermi_level_at_valence_band_top_eV": {"+2": -0.07, "+1": -0.21, "0": 1.22}, "formation_energy_with_fermi_level_in_mid_gap_eV": 0.58, "growth_for_these_energies": {"favours_the_defect": "most", "chemical_potentials_from_elements_at_0_K_eV": {"V": -1.16, "Cd": -0.46}, "in_equilibrium_with": ["solid VSe from the Materials Project"]}, "unpaired_electrons": {"+1": 2, "0": 3}}, "bader_charges": {"method": "Bader's partition of r²SCAN+rVV10's density in our DFT code, on VASP's structures and spins, in units of e. They are usually much smaller than formal charges.", "by_the_cell's_charge": {"+1": {"guest": 1.43, "atom_that_it_replaces": 0.82, "nearest_neighbours": [{"element": "Se", "count": 4, "mean_charge": -0.88, "in_the_perfect_crystal": -0.82}]}, "0": {"guest": 1.26, "atom_that_it_replaces": 0.82, "nearest_neighbours": [{"element": "Se", "count": 4, "mean_charge": -0.92, "in_the_perfect_crystal": -0.82}]}}}, "second_code": {"method": "Our DFT code repeated the stable states in r²SCAN+rVV10 as single points on VASP's structures and spins, with its own PAW files and its own energies of the elements. It then searched each for a lower electronic state, with the spin free and the atoms held. The structures, the band edges, any change in a larger supercell and any hydrogen-like estimate are taken from the first calculation, so those aren't checked.", "levels_above_valence_band": {"(+1/0)": {"VASP_eV": 1.43, "dft_eV": 1.44, "difference_as_percent_of_the_gap": 0.6}}, "formation_energy_from_the_elements_in_mid_gap": {"VASP_eV": -0.12, "dft_eV": -0.12, "difference_as_percent": -6.1}, "search_by_charge": {"+1": "It found no state more than 0.05 eV lower.", "0": "It found no state more than 0.05 eV lower."}}}, "HSE06": {"method": {"name": "HSE06 supercell at one k-point, with the atoms relaxed from where r²SCAN+rVV10 left them after a search in PBEsol, and corrected for its size, with r²SCAN+rVV10's changes of energy in a larger supercell of 96 atoms at four k-points", "program": "Our DFT code, after the semilocal runs in VASP 6.6.1, with our own scripts for the search, the relaxations and the size correction", "known_error": "As it's run here, against 45 measured levels of 3d metals on a site (19 in Si or Ge), this method was 0.18 eV off on average, or 16% of the gap (101% at worst), where guessing mid-gap is 24% off. Any that it didn't find in the gap (7) count as at its edge. That missed our pass mark, since it often mistook the change from one guest to another. As it's run here, 30 levels of 3d metals were 0.18 eV from measured ones on average, or 21% of their mean depth. Any that it didn't find in the gap (5) count as at its edge. The tests of the method as it's run here weren't blind: the calculation, and our rules for which values count, were refined after results on those cases had been seen, though nothing was fitted to them."}, "values": {"host_band_gap_eV": 1.58, "stable_charges": [1, 0], "transition_levels": [{"charges": "+1/0", "above_valence_band_eV": 1.26, "below_conduction_band_eV": 0.32}], "capture_of_a_carrier": {"check_of_the_relaxation_energy": {"method": "r²SCAN+rVV10 in VASP, on its own structures, corrected for each cell's size", "in_the_first_supercell_at_one_k_point_eV": 0.29, "in_96_atoms_with_four_k_points_eV": 0.37}, "charge_before": 0, "captures": "hole", "zero_phonon_line_eV": 1.26, "relaxation_energy_eV": 0.42, "mean_phonon_energy_meV": 21, "huang_rhys_factor": 19.7, "classical_barrier_to_nonradiative_capture_eV": 0.43, "emission_peak_if_radiative_eV": 0.85, "emission_width_at_300_K_eV": 0.35}}}, "DD-RSH-CAM": {"method": {"name": "DD-RSH-CAM supercell at one k-point, with the atoms relaxed from where r²SCAN+rVV10 left them after a search in PBEsol, and corrected for its size, with r²SCAN+rVV10's changes of energy in a larger supercell of 96 atoms at four k-points", "program": "Our DFT code, after the semilocal runs in VASP 6.6.1, with our own scripts for the search, the relaxations and the size correction", "known_error": "As it's run here, against 42 measured levels of 3d metals on a site (19 in Si or Ge), this method was 0.23 eV off on average, or 19% of the gap (89% at worst), where guessing mid-gap is 24% off. Any that it didn't find in the gap (7) count as at its edge. That missed our pass mark, since it often mistook the change from one guest to another. It gave no value for 3 more. As it's run here, 27 levels of 3d metals were 0.44 eV from measured ones on average, or 51% of their mean depth. We count that as a miss. Any that it didn't find in the gap (7) count as at its edge. It gave no value for 3 more, which may be the harder ones. The tests of the method as it's run here weren't blind: the calculation, and our rules for which values count, were refined after results on those cases had been seen, though nothing was fitted to them."}, "values": {"host_band_gap_eV": 2.1, "stable_charges": [1, 0], "transition_levels": [{"charges": "+1/0", "above_valence_band_eV": 1.26, "below_conduction_band_eV": 0.85}], "capture_of_a_carrier": {"check_of_the_relaxation_energy": {"method": "r²SCAN+rVV10 in VASP, on its own structures, corrected for each cell's size", "in_the_first_supercell_at_one_k_point_eV": 0.29, "in_96_atoms_with_four_k_points_eV": 0.37}, "charge_before": 0, "captures": "hole", "zero_phonon_line_eV": 1.26, "relaxation_energy_eV": 0.52, "mean_phonon_energy_meV": 22, "huang_rhys_factor": 23.7, "classical_barrier_to_nonradiative_capture_eV": 0.27, "emission_peak_if_radiative_eV": 0.74, "emission_width_at_300_K_eV": 0.4}}}}, "formation_energy_from_the_elements_in_mid_gap": {"about": "The guest comes from its element at 0 K, and any atom that it replaces returns to its own, so no compound limits their chemical potentials. The Fermi level is in the middle of HSE06's gap, and each method has its own lowest charge there. The elements have r²SCAN's structures and magnetic orders in each method, but for weak moments and moves worth under 0.05 eV, and any change that r²SCAN found in a larger supercell is added in each. Unless it's noted otherwise, the r²SCAN and rev-vdW-DF2 values are VASP's, shifted by our DFT code's difference from it on single points in r²SCAN. The HSE06 value comes from the same code and supercells as its levels, with no dispersion forces. The rev-vdW-DF2 value comes from single points in VASP on r²SCAN's structures and spins, at each charge within 0.5 eV of the lowest in r²SCAN. HSE06's and rev-vdW-DF2's formation energies haven't been checked against measurements. HSE06's value rests on elemental V, and a hybrid is poorly suited to a metal with partly filled d bands.", "r²SCAN+rVV10": {"program": "VASP, shifted towards our DFT code", "charge": 1, "energy_eV": -0.12}, "HSE06": {"program": "our DFT code", "charge": 1, "energy_eV": -0.83, "by_charge_with_fermi_level_at_valence_band_top_eV": {"+1": -1.63, "0": -0.36}}, "rev-vdW-DF2": {"program": "VASP, shifted towards our DFT code", "charge": 1, "energy_eV": 0.29}, "agreement": {"on_the_sign": "they disagree", "spread_eV": 1.12, "spread_as_percent_of_the_mean_size": 271}}, "explaining_quantities": {"about": "These are for the first supercell, and the charges that came out stable, except those whose energy is only an estimate. Each functional relaxes from the last one's structure, and stops once it's predicted to gain under 8 meV more (16 in r²SCAN, after its first step), so distances may be a few hundredths of an Å off its own minimum, or still the last one's. One k-point can split bonds that should be equal, by as much as 6% for a soft centre in a narrow gap, and so a splitting of that size doesn't show a real distortion. A guest's move off its site may be false too. Orbitals are Kohn–Sham ones at the supercell's one k-point, which misses the band edges, and count from that functional's own valence-band top with no correction for the cell's charge, so they aren't transition levels. The nearest atoms needn't all be bonded.", "host_band_edges_on_r²SCAN+rVV10's_structure_with_the_mean_potentials_aligned": {"r²SCAN+rVV10": {"valence_band_top_eV": 0.0, "conduction_band_bottom_eV": 1.07}, "HSE06": {"valence_band_top_eV": -0.29, "conduction_band_bottom_eV": 1.3}}, "host_static_permittivity_in_r²SCAN_principal_values": [9.4, 9.4, 9.9], "r²SCAN+rVV10": {"moments_and_shares": "within VASP's atomic spheres", "nearest_atoms_of_the_replaced_atom_Å": {"Se": [2.64, 2.64, 2.64, 2.65]}, "by_charge": {"+1": {"no_atom_moved_in_this_functional": true, "nearest_atoms_Å": {"Se": [2.44, 2.44, 2.45, 2.45]}, "guest_off_its_site_Å": 0.01, "largest_move_of_a_host_atom_Å": 0.21, "the_cell's_moment_μB": 2, "moment_on_the_guest_μB": 1.91, "highest_filled_orbital": {"eV": -0.06, "percent_on_the_guest": 62}, "lowest_empty_orbital": {"eV": 1.44, "percent_on_the_guest": 71}}, "0": {"nearest_atoms_Å": {"Se": [2.53, 2.53, 2.53, 2.54]}, "guest_off_its_site_Å": 0.13, "largest_move_of_a_host_atom_Å": 0.19, "the_cell's_moment_μB": 3, "moment_on_the_guest_μB": 2.5, "highest_filled_orbital": {"eV": 1.22, "percent_on_the_guest": 77}, "lowest_empty_orbital": {"eV": 2.13, "percent_on_the_guest": 3}}}}, "HSE06": {"moments_and_shares": "Hirshfeld's and Voronoi's, in our DFT code", "nearest_atoms_of_the_replaced_atom_Å": {"Se": [2.64, 2.64, 2.64, 2.65]}, "by_charge": {"+1": {"nearest_atoms_Å": {"Se": [2.47, 2.47, 2.47, 2.47]}, "guest_off_its_site_Å": 0.01, "largest_move_of_a_host_atom_Å": 0.18, "the_cell's_moment_μB": 2, "moment_on_the_guest_μB": 1.98, "highest_filled_orbital": {"eV": -0.3, "percent_on_the_guest": 2}, "lowest_empty_orbital": {"eV": 2.11, "percent_on_the_guest": 53}}, "0": {"nearest_atoms_Å": {"Se": [2.56, 2.56, 2.57, 2.58]}, "guest_off_its_site_Å": 0.13, "largest_move_of_a_host_atom_Å": 0.16, "the_cell's_moment_μB": 3, "moment_on_the_guest_μB": 2.72, "highest_filled_orbital": {"eV": 0.69, "percent_on_the_guest": 59}, "lowest_empty_orbital": {"eV": 2.67, "percent_on_the_guest": 2}}}}, "DD-RSH-CAM": {"moments_and_shares": "Hirshfeld's and Voronoi's, in our DFT code", "nearest_atoms_of_the_replaced_atom_Å": {"Se": [2.64, 2.64, 2.64, 2.65]}, "by_charge": {"+1": {"nearest_atoms_Å": {"Se": [2.48, 2.48, 2.48, 2.48]}, "guest_off_its_site_Å": 0.01, "largest_move_of_a_host_atom_Å": 0.17, "the_cell's_moment_μB": 2, "moment_on_the_guest_μB": 2.0, "highest_filled_orbital": {"eV": -0.3, "percent_on_the_guest": 1}, "lowest_empty_orbital": {"eV": 2.81, "percent_on_the_guest": 43}}, "0": {"nearest_atoms_Å": {"Se": [2.59, 2.59, 2.59, 2.6]}, "guest_off_its_site_Å": 0.13, "largest_move_of_a_host_atom_Å": 0.14, "the_cell's_moment_μB": 3, "moment_on_the_guest_μB": 2.78, "highest_filled_orbital": {"eV": 0.09, "percent_on_the_guest": 37}, "lowest_empty_orbital": {"eV": 3.21, "percent_on_the_guest": 1}}}}}, "structure": {"host": {"relaxed_in": "r²SCAN+rVV10", "relaxed_by": "our DFT code", "cell": {"a": 4.316, "c": 7.043}, "sites": [["Cd", "2b", "1/3", "2/3", 0], ["Se", "2b", "1/3", "2/3", 0.3757]], "starting_structure": "a measured one from the Crystallography Open Database"}, "defect_in_r²SCAN+rVV10": {"supercell_vectors_Å": [[8.633, 0.0, -7.043], [-4.316, 7.476, -7.043], [4.316, 7.476, 7.043]], "the_16_nearest_atoms_from_the_guest_by_charge_Å": {"+1": [["Se", 0.01, 2.3, -0.81], ["Se", 2.0, -1.16, -0.8], ["Se", -2.0, -1.15, -0.81], ["Se", 0.01, 0.0, 2.45], ["Cd", 0.02, 2.45, -3.51], ["Cd", 2.13, -1.24, -3.5], ["Cd", -2.15, -1.25, 3.49], ["Cd", -2.13, -1.23, -3.52], ["Cd", 0.0, 2.5, 3.5], ["Cd", -4.3, 0.01, 0.04], ["Cd", 2.17, -1.25, 3.49], ["Cd", 2.18, 3.71, 0.04], ["Cd", -2.17, 3.72, -0.01], ["Cd", -2.13, -3.74, -0.01], ["Cd", 4.31, 0.02, -0.01], ["Cd", 2.14, -3.74, 0.04]], "0": [["Se", -0.16, 2.42, -0.72], ["Se", -2.13, -1.18, -0.71], ["Se", 2.02, -1.33, -0.75], ["Se", -0.11, -0.01, 2.54], ["Cd", -0.09, 2.46, -3.38], ["Cd", 2.06, -1.28, -3.41], ["Cd", 4.21, -0.04, 0.06], ["Cd", 2.04, 3.69, 0.12], ["Cd", -2.23, -1.25, -3.37], ["Cd", 2.02, -1.24, 3.55], ["Se", -0.08, -0.02, -4.32], ["Cd", -0.1, 2.44, 3.57], ["Cd", -2.24, -3.73, 0.05], ["Cd", 2.07, -3.84, 0.12], ["Cd", -4.38, -0.03, 0.11], ["Cd", -2.22, -1.26, 3.57]]}}}, "notes": {"on all the methods": ["Charges from +3 to −1 were calculated, in a supercell of 48 atoms whose images lie 11.1 Å apart. There, at one mean-value k-point, away from Γ, VASP relaxed 50 defect structures with PBEsol, and then, with r²SCAN+rVV10, the best at each charge that the defect held. A relaxation stops, often at its first step in the second functional, once it is predicted to gain under 4 meV more in the first or 8 meV in the second (16 after its first step), and that gain is counted. One that runs out of steps may have up to 50 meV left. The size correction (after Kumagai and Oba) uses a static permittivity of 9.4 to 10.0 by axis. Of the structures in PBEsol, 20 began from random distortions, at charges of +2, +1 and 0. Where PBEsol left other forms near the best there, the lowest few were relaxed in r²SCAN+rVV10 too. That stage found no clearly lower state that is counted. Since the first supercell's size can decide between close structures, one more of them, at a charge of 0, was relaxed in r²SCAN+rVV10 in a larger one too. No clearly lower state came of that.", "Only the nearest neighbours are listed, so longer bonds may be left out.", "Every value leaves out spin–orbit coupling, which in r²SCAN+rVV10 narrows the host's gap by 0.12 eV (11%).", "The host was relaxed with its symmetry kept. On a coarser k-mesh that both codes took, VASP's gap with the supercell's PAW files differs from our DFT code's in HSE06 by −0.005 eV (−0.3%), and in DD-RSH-CAM by +0.011 eV (+0.5%).", "DD-RSH-CAM's share of exact exchange comes from the electronic permittivity in r²SCAN, and wasn't made self-consistent. Fitted to the screening in the random-phase approximation on r²SCAN's bands, its inverse range is 1.19 Å⁻¹.", "The search can still miss a lower structure. In 91 settled defects of a random sample, twelve further random starting structures at each charge that they held lowered the least energy at some Fermi level by over 0.1 eV in 11, in r²SCAN's first supercell. The median of those falls was 0.4 eV (17% of the gap), and the largest 1.9 eV. Counting unstable charges too, 27 of 424 states fell by over 0.1 eV. This record's values include no such further random structures.", "To scale any error here, 0.1 eV is 6.3% of this crystal's gap in HSE06. The tests and other runs of ours that the methods' notes cite mostly used earlier builds of the programs."], "on r²SCAN+rVV10": ["Aligned by the mean electrostatic potential, HSE06's valence-band top lies 0.29 eV below r²SCAN+rVV10's, and its conduction-band bottom 0.22 eV above r²SCAN+rVV10's, whose gap is 1.07 eV with the supercell's settings. Unless it is said below, a deep level stays put while those edges move, so its depth changes by that edge's shift.", "With r²SCAN+rVV10, VASP also relaxed the states that are stable or nearly so in a larger supercell, of 96 atoms whose images lie 14.1 Å apart, and corrected them likewise. That changed their energies by +0.01 eV at +2, −0.01 eV at +1 and +0.03 eV at 0. In that cell they and the perfect crystal were last relaxed with four k-points in place of one, which by itself changed their energies by up to 0.01 eV. The results include those changes, while the structures and the relaxation that follows a capture are the first cell's. Any other charge takes the change of the nearest one that was repeated. Counting from the valence-band top, the first cell alone gave (+1/0) at 1.39 eV.", "At a charge of +1, with two unpaired electrons and 91% of the atoms' spin on one V, it has 4 Se at 2.44 Å, where Cd had 4 Se at 2.64 Å. At a charge of 0, with three unpaired electrons and 92% of the atoms' spin on one V, it has 4 Se at 2.53 Å, where Cd had 4 Se at 2.64 Å.", "Of that relaxation, 0.09 eV is the correction for the cell's size, mostly for the ions' polarisation beyond it. The motion and its forces are only those within the cell. By the forces that set off that motion, the phonons' mean energy is 21 meV, and so the Huang–Rhys factor is 14. That makes the band 0.18 eV wide at half its height in the cold, and 0.30 eV at 300 K. The two states' parabolas cross 1.1 eV up, which is the classical barrier to capture without light. Any error in HSE06's gap passes into these energies. Stiff modes rule the phonons' mean energy, so the Huang–Rhys factor is a lower bound. This isn't the light of a transition within V's own d or f shells, which wasn't calculated. In our tests of an earlier version of this method in GaN, emission peaks were 0.15 to 0.9 eV too low, or 4 to 26% of its gap.", "Where V has a partly filled d or f shell, its levels are less sure, since r²SCAN misplaces such a shell.", "With the Fermi level less than 0.21 eV above the valence-band top its energy is below zero, so it would form until it had pushed the Fermi level back.", "The chemical potentials rest on energies at 0 K in r²SCAN+rVV10, by our DFT code, of the elements, the host and any competing phases, each relaxed within its symmetry and searched for lower magnetic states in small cells. Those phases were picked from lists of known and predicted crystals by earlier calculations and learned potentials' estimates, so one may have been missed. Unmeasured cells that seem to be only the host with a little of the guest weren't counted.", "The formation energy depends only on the difference between the two chemical potentials, and other pairs may give the same."], "on HSE06": ["Our DFT code then relaxed the perfect cell and four of the defect's structures in HSE06, on the same lattice but without dispersion forces. The perfect cell's atoms hardly moved. The valence-band top and the gap of 1.58 eV are HSE06's by our DFT code for the crystal's own cell, whose atoms were relaxed likewise, but on a k-mesh and with its symmetry kept. That hardly changed the gap.", "At each structure's end our DFT code searched for a lower electronic state, with the net spin free. The atoms were held in that search, so it can miss a state that is lower only once they have moved. For the states that count it found none more than 0.03 eV lower.", "With r²SCAN+rVV10, VASP also relaxed the states that are stable or nearly so in a larger supercell, of 96 atoms whose images lie 14.1 Å apart, and corrected them likewise. That changed their energies by +0.01 eV at +2, −0.01 eV at +1 and +0.03 eV at 0. In that cell they and the perfect crystal were last relaxed with four k-points in place of one, which by itself changed their energies by up to 0.01 eV. HSE06 wasn't run in that cell, and its energies at those charges are given the same changes. Any other charge takes the change of the nearest one that was repeated.", "As the Fermi level rises through the gap, the defect's charge goes from +1 to 0. (+1/0) lies 1.26 eV above the valence-band top and 0.32 eV below the conduction-band bottom. No negative state was found to be stable in the gap.", "At a charge of +1, with two unpaired electrons and 96% of the atoms' spin on one V, it has 4 Se at 2.47 Å, where Cd had 4 Se at 2.64 Å. At a charge of 0, with three unpaired electrons and 91% of the atoms' spin on one V, it has 4 Se at 2.57 Å, where Cd had 4 Se at 2.64 Å.", "The defect's own relaxation in HSE06 gained 0.04 eV at +3, 0.01 eV at +2, 0.01 eV at +1 and 0.02 eV at 0.", "At a charge of 0 the defect can capture a hole from the valence-band top, which frees 1.26 eV. The atoms then move, by 3.6 amu^½ Å in mass-weighted distance, and give 0.42 eV to phonons, so the emission peaks at 0.85 eV. Of that relaxation, 0.10 eV is the correction for the cell's size, mostly for the ions' polarisation beyond it. The motion and its forces are only those within the cell. By the forces that set off that motion, the phonons' mean energy is 21 meV, and so the Huang–Rhys factor is 20. That makes the band 0.22 eV wide at half its height in the cold, and 0.35 eV at 300 K. The two states' parabolas cross 0.43 eV up, which is the classical barrier to capture without light. Any error in HSE06's gap passes into these energies. Stiff modes rule the phonons' mean energy, so the Huang–Rhys factor is a lower bound. This isn't the light of a transition within V's own d or f shells, which wasn't calculated. This hybrid's light, as it's calculated here, wasn't checked against measurement.", "Where V has a partly filled d or f shell, its levels are less sure, since its starting structures and spins come from semilocal functionals, and a hybrid too can misplace such a shell."], "on DD-RSH-CAM": ["Our DFT code then relaxed the perfect cell and four of the defect's structures in DD-RSH-CAM, on the same lattice but without dispersion forces. The perfect cell's atoms hardly moved. The valence-band top and the gap of 2.10 eV are DD-RSH-CAM's by our DFT code for the crystal's own cell, whose atoms were relaxed likewise, but on a k-mesh and with its symmetry kept. That hardly changed the gap. DD-RSH-CAM's share of exact exchange falls from 100% at short range to 16% at long range, which is the inverse of the crystal's electronic permittivity, and is half way between at 0.4 Å.", "At each structure's end our DFT code searched for a lower electronic state, with the net spin free. The atoms were held in that search, so it can miss a state that is lower only once they have moved. At a charge of +2 it found a state 0.11 eV lower, with a net moment of 1.0 μB, which isn't counted, since a carrier is in a band or a wide orbital there, which gains too much by exchange with itself in so small a cell.", "With r²SCAN+rVV10, VASP also relaxed the states that are stable or nearly so in a larger supercell, of 96 atoms whose images lie 14.1 Å apart, and corrected them likewise. That changed their energies by +0.01 eV at +2, −0.01 eV at +1 and +0.03 eV at 0. In that cell they and the perfect crystal were last relaxed with four k-points in place of one, which by itself changed their energies by up to 0.01 eV. DD-RSH-CAM wasn't run in that cell, and its energies at those charges are given the same changes. Any other charge takes the change of the nearest one that was repeated.", "As the Fermi level rises through the gap, the defect's charge goes from +1 to 0. (+1/0) lies 1.26 eV above the valence-band top and 0.85 eV below the conduction-band bottom. No negative state was found to be stable in the gap.", "That puts (+1/0) 0.15 eV below HSE06's conduction-band bottom.", "At a charge of +1, with two unpaired electrons and 96% of the atoms' spin on one V, it has 4 Se at 2.48 Å, where Cd had 4 Se at 2.64 Å. At a charge of 0, with three unpaired electrons and 93% of the atoms' spin on one V, it has 4 Se at 2.59 Å, where Cd had 4 Se at 2.64 Å.", "The defect's own relaxation in DD-RSH-CAM gained 0.07 eV at +3, 0.01 eV at +2, 0.02 eV at +1 and 0.05 eV at 0.", "At a charge of 0 the defect can capture a hole from the valence-band top, which frees 1.26 eV. The atoms then move, by 3.7 amu^½ Å in mass-weighted distance, and give 0.52 eV to phonons, so the emission peaks at 0.74 eV. Of that relaxation, 0.11 eV is the correction for the cell's size, mostly for the ions' polarisation beyond it. The motion and its forces are only those within the cell. By the forces that set off that motion, the phonons' mean energy is 22 meV, and so the Huang–Rhys factor is 24. That makes the band 0.25 eV wide at half its height in the cold, and 0.40 eV at 300 K. The two states' parabolas cross 0.27 eV up, which is the classical barrier to capture without light. Any error in DD-RSH-CAM's gap passes into these energies. Stiff modes rule the phonons' mean energy, so the Huang–Rhys factor is a lower bound. This isn't the light of a transition within V's own d or f shells, which wasn't calculated. This hybrid's light, as it's calculated here, wasn't checked against measurement.", "Where V has a partly filled d or f shell, its levels are less sure, since its starting structures and spins come from semilocal functionals, and a hybrid too can misplace such a shell."]}, "run_times": ["HSE06 single point, with a search for lower states, in our DFT code, 2 runs (48 atoms): 308 to 310 s each on 8 vCPUs (AMD EPYC).", "HSE06 relaxation, with a search for lower states, in our DFT code, 5 runs (48 atoms): 175 to 3,239 s each on 8 vCPUs (AMD EPYC, Intel Xeon).", "HSE06 band edges of the host in our DFT code (4 atoms): 23 s on 16 vCPUs (Intel Xeon).", "HSE06 relaxation of the host's own cell in our DFT code (4 atoms): 55 s on 8 vCPUs (Intel Xeon).", "DD-RSH-CAM single point, with a search for lower states, in our DFT code, 2 runs (48 atoms): 572 to 1,063 s each on 8 vCPUs (AMD EPYC, Intel Xeon).", "DD-RSH-CAM relaxation, with a search for lower states, in our DFT code, 5 runs (48 atoms): 172 to 3,173 s each on 8 vCPUs (AMD EPYC, Intel Xeon).", "DD-RSH-CAM band edges of the host in our DFT code (4 atoms): 14 s on 16 vCPUs (AMD EPYC).", "DD-RSH-CAM relaxation of the host's own cell in our DFT code (4 atoms): 51 s on 8 vCPUs (Intel Xeon).", "HSE06 single point of a reference in our DFT code, 2 runs (1 to 2 atoms): 14 to 22 s each on 8 vCPUs (AMD EPYC).", "r²SCAN+rVV10 single point, with a search for lower states, in our DFT code, 3 runs (48 atoms): 43 to 122 s each on 8 vCPUs (AMD EPYC).", "r²SCAN+rVV10 single point of a reference in our DFT code, 2 runs (1 to 2 atoms): 3 to 4 s each on 8 vCPUs (AMD EPYC)."]}